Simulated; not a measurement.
{"formula": "Na2AcAlH8", "space_group": "P2/m", "property": "Bader charges", "method": {"name": "r²SCAN, with Bader's analysis of the density", "program": "our DFT code", "known_error": "In our tests on over 100 crystals, our DFT code's and VASP's mean charges of an element differed by 0.01 e in the median, and by about 0.3 e at most, in perchlorates, where our DFT code's match a calculation with all the electrons."}, "notes": ["Sites are numbered by element in the order of the structure's list, and are given only where an element's atoms differ by 0.05 e or more.", "A Bader charge is not an oxidation state: in a salt it's usually smaller, and in an alloy it also counts how the atoms share the space.", "Our own script averages the atoms' charges, and gives any maximum of the density on a bond between two like atoms of a non-metal or metalloid to those atoms.", "The values leave out spin–orbit coupling.", "The remaining notes are on the crystal's structure and ground state.", "The gap in r²SCAN is typically 20 to 30% too narrow, by our tests."], "structure": {"cell": {"a": 4.869, "b": 4.761, "c": 6.446, "beta": 111.27}, "sites": [["Na", "2m", 0.3665, 0, 0.7129], ["Ac", "1b", 0, 0.5, 0], ["Al", "1h", 0.5, 0.5, 0.5], ["H", "2m", 0.2138, 0, 0.9806], ["H", "2n", 0.4244, 0.5, 0.7595], ["H", "4o", 0.2379, 0.2557, 0.3725]], "relaxed_in": "r²SCAN", "starting_structure": "a calculated one from the Alexandria database"}, "values": {"mean_charges_e": {"Na": 0.84, "Ac": 2.03, "Al": 2.33, "H": -0.76}, "charges_of_unlike_sites_e": {"H1": -0.7, "H2": -0.77, "H3": -0.78}, "mean_basin_volumes_Å3": {"Na": 8.9, "Ac": 24.9, "Al": 4.5, "H": 11.5}}, "ground_state": {"method": "r²SCAN", "program": "our DFT code", "energy_above_hull_meV_per_atom": 52, "magnetic_order": "none"}, "run_times": {"this_property": ["Our DFT code, r²SCAN single point with Bader charges (12 atoms, 270 k-points): 23 s on 4 vCPUs (Intel Xeon)."]}}